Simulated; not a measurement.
{"material": "amorphous Hf₅₉Zr₂₁Y₂₀ oxide", "family": "amorphous high-κ oxides", "design": {"base": "Hf", "second": "Zr", "second_percent": 21, "third": "Y", "third_percent": 20, "fourth": null, "fourth_percent": 0, "nitrogen": 0}, "nominal_atomic_percent": {"Hf": 20.34, "O": 65.52, "Y": 6.9, "Zr": 7.24}, "method": "One cell of this glass, which learned potentials quenched from the melt and DFT then relaxed. One cell's values scatter about the glass's. Springs kept the hot anions from pairing. So fast a quench leaves more disorder than a real glass has, and the composition may really crystallise or unmix. VASP then calculated the cells in r²SCAN+rVV10 at one k-point, without spin. A cell counts as relaxed if no force is over 0.15 eV/Å. A learned potential proposes how the ions follow a strain or a field, and directions in which it slides are pinned. That can leave one cell's modulus a fifth too high. The moduli are Voigt's averages, an upper bound. Neighbours are counted within 1.32 times the cation's usual distance to its three nearest anions, and their means are over the cations. The mean bond length averages each kind of bond's median. The formation energy is from the elements' crystals and molecules, whose runs had their own cutoff and k-meshes, with no correction. The electrons' responses are plain r²SCAN's. The spectrum is of independent electrons on a finer mesh, with the empty bands raised by HSE06's shift. Tauc's line is fitted where α is 30,000 to 200,000 per cm, and no gap is given where it ends well below the cells' lowest transitions. The index is at 633 nm, from ε∞ in a finite field, with that spectrum's dispersion.", "check_against_measurements": {"summary": "Against measurements on dense films and bulk glasses of oxides and oxynitrides, this method's mean error, and its root-mean-square error in a change, were: density 1% low and 5% (45 cases); Young's modulus 18% low and 21% (29 cases); index 1% high and 3% (34 cases); dielectric constant κ 3% low and 37% (76 cases); Tauc gap 13% low and 23% (31 cases, and 1 with no value). Over amorphous materials of all sorts, they were 1% high and 2% for 50 bond lengths, and 1% high and 13% for 53 coordination numbers. No formation energy or thermal conductivity was compared.", "properties": {"density": {"bar": "met", "least_change_taken_as_resolved": "12%"}, "Young's modulus": {"bar": "missed, with an error in a change of 21% (23% among films), against a bar of 11% and 64% for predicting no change", "least_change_taken_as_resolved": "26%"}, "refractive index": {"bar": "missed, with an error in a change of 4.1% among films, against a bar of 3.5% and 19% for predicting no change", "least_change_taken_as_resolved": "7%"}, "dielectric constant κ": {"bar": "missed, with an error in a change of 37% (45% among films), against a bar of 15% and 90% for predicting no change", "least_change_taken_as_resolved": "57%"}, "Tauc gap": {"bar": "missed, with an error in a change of 23%, against a bar of 9% and 39% for predicting no change", "least_change_taken_as_resolved": "26%"}, "mean bond length": {"bar": "missed, with an error in a change of 2.7% among films, against a bar of 2% and 22% for predicting no change", "least_change_taken_as_resolved": "4%"}, "mean coordination number": {"bar": "missed, with an error in a change of 13% (15% among films), against a bar of 10% and 69% for predicting no change", "least_change_taken_as_resolved": "17%"}}}, "atoms_in_the_cell": {"Hf": 20, "O": 66, "Y": 8, "Zr": 7}, "density_g_per_cm3": 7.366, "youngs_modulus_gpa": 107.409, "mean_coordination": 6.143, "mean_bond_length_angstrom": 2.144, "formation_energy_ev_per_atom": -3.73, "static_dielectric_constant": 18.247, "refractive_index": 2.048, "tauc_gap_ev": 5.481, "bulk_modulus_gpa": 110.453, "shear_modulus_gpa": 40.14, "electronic_dielectric_constant": 4.07, "hse06_gap_between_levels_at_gamma_ev": 5.101, "failures": [], "structure_from_the_learned_potential": {"cubic_cell_side_angstrom": 11.06, "positions_angstrom": {"Hf": [[8.641, 1.745, 1.693], [0.1, 9.698, 7.156], [7.849, 7.137, 10.338], [8.237, 0.037, 9.169], [1.123, 1.93, 1.65], [4.046, 8.16, 1.938], [3.557, 2.589, 9.84], [3.211, 5.277, 7.102], [5.287, 10.216, 4.413], [7.784, 3.2, 4.12], [8.784, 8.19, 5.455], [1.027, 1.49, 4.848], [8.401, 3.769, 9.853], [5.043, 9.396, 9.974], [5.66, 0.53, 1.265], [8.003, 9.133, 2.565], [3.24, 5.978, 10.294], [0.241, 5.524, 0.504], [1.599, 0.07, 9.835], [10.421, 9.013, 10.451]], "O": [[10.293, 4.32, 10.268], [0.646, 8.917, 5.432], [7.561, 10.974, 1.72], [2.232, 6.175, 1.212], [1.322, 6.045, 9.902], [10.295, 6.124, 2.101], [3.109, 4.259, 8.778], [8.28, 7.375, 3.69], [3.831, 9.483, 5.447], [4.936, 2.01, 0.229], [3.525, 10.677, 9.566], [4.028, 6.868, 5.883], [9.993, 7.027, 10.628], [4.324, 4.034, 2.898], [7.559, 7.565, 1.254], [6.027, 3.386, 5.243], [3.927, 6.545, 3.294], [8.944, 1.441, 3.744], [6.482, 10.833, 10.225], [2.359, 1.414, 0.244], [4.58, 0.414, 3.027], [9.833, 6.734, 6.32], [9.542, 9.645, 3.973], [5.626, 5.379, 6.777], [2.725, 1.174, 5.599], [10.023, 4.324, 7.429], [4.637, 1.908, 8.24], [3.501, 4.277, 5.342], [6.702, 5.033, 3.302], [10.417, 1.469, 0.926], [8.761, 3.698, 2.309], [9.667, 9.223, 1.342], [9.073, 1.915, 9.117], [4.166, 7.652, 11.038], [4.11, 4.35, 11.036], [1.254, 5.784, 4.143], [7.583, 2.5, 0.144], [5.703, 8.791, 2.978], [5.366, 0.815, 5.686], [8.387, 5.84, 8.884], [8.982, 4.704, 4.82], [6.524, 2.193, 2.636], [1.705, 10.595, 7.82], [7.113, 3.577, 8.274], [3.774, 6.764, 8.468], [7.533, 5.212, 0.273], [1.323, 5.828, 6.865], [4.642, 9.916, 0.877], [7.171, 7.427, 6.361], [7.284, 9.955, 4.74], [0.113, 8.323, 8.594], [10.491, 10.788, 9.224], [0.792, 0.489, 3.1], [9.137, 9.701, 6.789], [1.098, 3.918, 1.41], [6.185, 7.648, 9.368], [0.509, 3.169, 5.756], [10.684, 0.652, 6.198], [1.007, 9.835, 0.251], [2.021, 2.718, 3.408], [8.168, 2.259, 5.954], [7.398, 0.423, 7.445], [2.4, 8.768, 2.822], [5.099, 9.421, 7.886], [1.666, 1.969, 8.989], [8.493, 9.105, 9.784]], "Y": [[7.897, 5.201, 6.856], [5.883, 3.833, 1.235], [0.318, 9.528, 2.648], [2.397, 7.814, 4.836], [3.747, 11.039, 7.221], [10.851, 2.364, 7.873], [10.701, 6.163, 8.512], [4.21, 2.257, 4.265]], "Zr": [[8.367, 5.844, 2.297], [10.929, 5.055, 5.501], [5.091, 5.356, 4.646], [2.458, 4.873, 2.791], [6.328, 2.18, 7.054], [8.669, 0.299, 5.496], [5.412, 7.502, 7.391]]}}, "structure_relaxed_by_dft": {"cubic_cell_side_angstrom": 11.044, "positions_angstrom": {"Hf": [[8.642, 1.733, 1.689], [0.104, 9.68, 7.141], [7.835, 7.121, 10.316], [8.24, 0.032, 9.158], [1.124, 1.916, 1.645], [4.041, 8.16, 1.93], [3.552, 2.591, 9.838], [3.222, 5.266, 7.091], [5.28, 10.193, 4.423], [7.771, 3.191, 4.111], [8.737, 8.19, 5.454], [1.026, 1.497, 4.836], [8.391, 3.766, 9.844], [5.055, 9.38, 9.973], [5.669, 0.54, 1.265], [7.98, 9.109, 2.556], [3.233, 5.979, 10.266], [0.246, 5.51, 0.489], [1.596, 0.067, 9.829], [10.409, 8.995, 10.444]], "O": [[10.291, 4.303, 10.223], [0.651, 8.911, 5.405], [7.562, 10.958, 1.736], [2.217, 6.157, 1.189], [1.318, 6.044, 9.872], [10.29, 6.123, 2.09], [3.11, 4.267, 8.776], [8.282, 7.368, 3.68], [3.856, 9.426, 5.489], [4.925, 2.008, 0.222], [3.518, 10.641, 9.565], [4.027, 6.837, 5.845], [9.977, 7.01, 10.612], [4.324, 4.021, 2.895], [7.53, 7.553, 1.247], [6.017, 3.392, 5.244], [3.926, 6.532, 3.264], [8.928, 1.436, 3.735], [6.488, 10.826, 10.226], [2.362, 1.412, 0.241], [4.574, 0.402, 3.028], [9.806, 6.745, 6.315], [9.504, 9.649, 3.986], [5.576, 5.356, 6.818], [2.724, 1.157, 5.589], [10.0, 4.328, 7.388], [4.633, 1.909, 8.23], [3.479, 4.271, 5.317], [6.689, 5.021, 3.29], [10.41, 1.45, 0.898], [8.759, 3.682, 2.306], [9.654, 9.201, 1.35], [9.069, 1.912, 9.107], [4.162, 7.643, 11.023], [4.102, 4.35, 11.032], [1.247, 5.783, 4.116], [7.567, 2.483, 0.155], [5.702, 8.784, 2.977], [5.368, 0.813, 5.676], [8.38, 5.823, 8.87], [8.956, 4.721, 4.791], [6.51, 2.186, 2.641], [1.697, 10.594, 7.813], [7.116, 3.568, 8.266], [3.744, 6.787, 8.436], [7.541, 5.194, 0.272], [1.327, 5.834, 6.835], [4.652, 9.903, 0.887], [7.117, 7.385, 6.305], [7.264, 9.931, 4.769], [0.118, 8.317, 8.587], [10.475, 10.767, 9.228], [0.769, 0.49, 3.099], [9.125, 9.684, 6.799], [1.08, 3.897, 1.406], [6.17, 7.629, 9.342], [0.496, 3.174, 5.725], [10.671, 0.647, 6.193], [1.016, 9.811, 0.259], [2.018, 2.714, 3.401], [8.164, 2.273, 5.945], [7.402, 0.436, 7.438], [2.405, 8.774, 2.829], [5.138, 9.45, 7.899], [1.674, 1.972, 8.979], [8.475, 9.084, 9.785]], "Y": [[7.865, 5.198, 6.848], [5.872, 3.831, 1.232], [0.307, 9.504, 2.679], [2.392, 7.78, 4.813], [3.743, 11.028, 7.227], [10.837, 2.379, 7.863], [10.689, 6.163, 8.489], [4.21, 2.242, 4.253]], "Zr": [[8.363, 5.828, 2.304], [10.903, 5.066, 5.486], [5.081, 5.337, 4.636], [2.453, 4.854, 2.782], [6.314, 2.179, 7.047], [8.661, 0.306, 5.495], [5.368, 7.533, 7.352]]}}, "run_times": ["melt and quench on the learned potential PET-MAD-S 1.6 (with VASP's single points, to correct its pressure), 6 runs (96 to 104 atoms): 6,639 to 10,808 s each on 4 vCPUs (AMD EPYC).", "r²SCAN+rVV10 relaxation in VASP, 6 runs (96 to 104 atoms): 449 to 861 s each on 16 vCPUs (AMD EPYC).", "r²SCAN response to a field in VASP, 4 runs (96 to 104 atoms): 1,486 to 2,405 s each on 16 vCPUs (AMD EPYC).", "r²SCAN+rVV10 force constants in VASP, 4 runs (96 to 104 atoms): 813 to 1,721 s each on 16 vCPUs (AMD EPYC).", "r²SCAN+rVV10 elastic constants in VASP, 6 runs (96 to 104 atoms): 958 to 1,229 s each on 16 vCPUs (AMD EPYC).", "HSE06 levels in VASP, 4 runs (96 to 104 atoms): 219 to 422 s each on 16 vCPUs (AMD EPYC, Intel Xeon).", "r²SCAN optical spectrum in VASP, 4 runs (96 to 104 atoms): 571 to 1,745 s each on 16 vCPUs (AMD EPYC, Intel Xeon)."]}